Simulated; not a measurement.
{"formula": "Ti3Co2Ag", "space_group": "P4/mmm", "property": "Bader charges", "method": {"name": "r²SCAN, with Bader's analysis of the density", "program": "our DFT code", "known_error": "In our tests on over 100 crystals, our DFT code's and VASP's mean charges of an element differed by 0.01 e in the median, and by about 0.3 e at most, in perchlorates, where our DFT code's match a calculation with all the electrons."}, "notes": ["Sites are numbered by element in the order of the structure's list, and are given only where an element's atoms differ by 0.05 e or more.", "A Bader charge is not an oxidation state: in a salt it's usually smaller, and in an alloy it also counts how the atoms share the space.", "Our own script averages the atoms' charges, and gives any maximum of the density on a bond between two like atoms of a non-metal or metalloid to those atoms.", "Electrons between the atoms, as in an electride, count as an atom's unless the density has a maximum there.", "The remaining notes are on the crystal's structure and ground state.", "r²SCAN puts the magnetic metals Cr, Fe and Co too low in energy beside many of their compounds, so one that has been made can seem unstable, most of all where that element is among its competing phases.", "r²SCAN can give a metal moments that are too large, or that the real one lacks, and can choose the wrong order."], "structure": {"cell": {"a": 2.93, "c": 10.211}, "sites": [["Ti", "1a", 0, 0, 0], ["Ti", "2g", 0, 0, 0.2988], ["Co", "2h", 0.5, 0.5, 0.1455], ["Ag", "1d", 0.5, 0.5, 0.5]], "relaxed_in": "r²SCAN", "starting_structure": "a guess, made by putting other elements into a known structure and scaling its cell"}, "values": {"mean_charges_e": {"Ti": 1.22, "Co": -1.36, "Ag": -0.95}, "charges_of_unlike_sites_e": {"Ti1": 1.31, "Ti2": 1.18}, "mean_basin_volumes_Å3": {"Ti": 10.8, "Co": 16.9, "Ag": 21.6}}, "ground_state": {"method": "r²SCAN", "program": "our DFT code", "energy_above_hull_meV_per_atom": 72, "magnetic_order": "ferromagnetic"}, "run_times": {"this_property": ["Our DFT code, r²SCAN single point with Bader charges (6 atoms, 1,152 k-points, spin-polarised): 80 s on 4 vCPUs (AMD EPYC)."]}}